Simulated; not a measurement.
{"formula": "Tl2CeScTe4", "space_group": "P2/m", "property": "altermagnetism and spin splitting", "method": {"name": "r²SCAN+rVV10", "program": "dft", "known_error": "Its classing of a given order agreed with a second analysis for all 137 antiferromagnets in our tests, so it is as sure as the calculated order and structure."}, "notes": ["The values leave out spin–orbit coupling.", "The remaining notes are on the crystal's structure and ground state.", "r²SCAN leaves the 4f electron of trivalent Ce at the Fermi level, which can make an insulator a metal. A partly filled 4f shell has several states in r²SCAN, and a calculation can end in one that is up to 0.1 eV per atom above the lowest.", "Beside the open 4f shell of trivalent Ce, Eu or Yb, the gap in r²SCAN+rVV10 usually opens at the 4f levels, and was 4 to 8 times too narrow in our tests on five oxides.", "r²SCAN+rVV10 can choose the wrong magnetic order, or give one to a crystal that really has none."], "structure": {"cell": {"a": 7.669, "b": 4.402, "c": 8.42, "beta": 107.32}, "sites": [["Tl", "1a", 0, 0, 0], ["Tl", "1e", 0.5, 0.5, 0], ["Ce", "1f", 0, 0.5, 0.5], ["Sc", "1g", 0.5, 0, 0.5], ["Te", "2m", 0.2583, 0, 0.7183], ["Te", "2n", 0.2817, 0.5, 0.2913]], "relaxed_in": "r²SCAN+rVV10", "starting_structure": "a calculated one from the Alexandria database"}, "values": {"is_altermagnet": false, "largest_spin_moment_within_a_sphere_μB": 1.05}, "ground_state": {"method": "r²SCAN+rVV10", "program": "dft", "energy_above_hull_meV_per_atom": 21, "magnetic_order": "antiferromagnetic"}, "notes_on_the_results": {"notes": ["In the calculated order, spins are opposed in all of the Ce–Ce pairs at 4.40 Å. The real crystal's pattern can be another.", "It isn't an altermagnet, since a translation takes one spin's atoms to the other's, which makes the two spins' bands the same at every k-point. None of the orders that were searched is one."]}}